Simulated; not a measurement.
{"formula": "Ba2ZrSe2S2", "space_group": "I4/mmm", "property": "orbital make-up of the electronic states", "method": {"name": "r²SCAN+rVV10, with Löwdin's projections of the states", "program": "our DFT code", "known_error": "In our tests on 61 crystals, our DFT code and VASP agreed within 0.05 eV on a centre and 1 point on a share nine times in ten, but another choice of orbitals often changes a share by 10 to 60% of itself, and typically moves a centre by 0.1 eV, or by 0.3 for an early metal's d and 0.7 for a metal's p."}, "notes": ["Our DFT code projects the states on free atoms' orbitals, made orthogonal by Löwdin's method, and our own script averages over energy, so counts and shares are approximate.", "A shell's centre is the mean energy of the middle 80% of its filled states, over all its element's atoms, and its marks are the means around their 10% and 90% points. Its count includes its share of the bonds, so a formally empty shell has one too.", "Energies are from the valence-band top, and states are counted down to −17 eV. A shell may have gaps between its marks, so its centre is a mean and needn't be a level. Weight in a distant band can pull a mark far out, and the centre too.", "The shares of the highest filled and the lowest empty state are means over any states that are degenerate with them. Those within 0.3 eV can differ, since a flatter band nearby can outweigh that state.", "The rest of the states lies in shells that aren't named, such as most elements' outer s, or in no orbital, as between the atoms. Most metals' empty p shells aren't projected on, so their neighbours' counts and shares take in part of that weight.", "The empty d shell of Ba is projected on for the shares, and not for the counts.", "The d shell of Ba is wide enough to take in part of the neighbours' states, so its weight in the filled states can be too high.", "These states are calculated without spin–orbit coupling, which would split Ba 5p and Se 4p."], "caution": "The crystal's structure or ground state is in some doubt; see the notes after the results.", "structure": {"cell": {"a": 4.973, "c": 16.377}, "sites": [["Ba", "4e", 0, 0, 0.3614], ["Zr", "2a", 0, 0, 0], ["Se", "4e", 0, 0, 0.1654], ["S", "4c", 0, 0.5, 0]], "relaxed_in": "r²SCAN+rVV10", "starting_structure": "a calculated one, made by putting other elements into a structure from the Materials Project or the Crystallography Open Database and relaxing it with the learned potential PET-OMat"}, "values": {"filled_shells": {"Ba 5p": {"electrons_per_atom": 6.0, "centre_eV": -12.35, "lower_mark_eV": -12.9, "upper_mark_eV": -11.4}, "Zr 4d": {"electrons_per_atom": 2.7, "centre_eV": null, "lower_mark_eV": null, "upper_mark_eV": -1.5}, "Se 4p": {"electrons_per_atom": 5.2, "centre_eV": -1.18, "lower_mark_eV": -2.6, "upper_mark_eV": -0.3}, "S 3p": {"electrons_per_atom": 4.9, "centre_eV": -2.53, "lower_mark_eV": -4.1, "upper_mark_eV": -0.6}}, "shares_within_0.3_eV_of_the_valence_band_top_percent": {"Se 4p": 69, "S 3p": 23, "Ba 5d": 5, "Zr 4d": 1, "the rest": 2}, "shares_within_0.3_eV_of_the_conduction_band_bottom_percent": {"Zr 4d": 84, "Ba 5d": 6, "S 3p": 5, "the rest": 5}, "shares_of_the_highest_filled_state_percent": {"Se 4p": 72, "S 3p": 22, "Ba 5d": 4, "the rest": 3}, "shares_of_the_lowest_empty_state_percent": {"Zr 4d": 89, "Ba 5d": 7, "the rest": 5}}, "ground_state": {"method": "r²SCAN+rVV10", "program": "our DFT code", "energy_above_hull_meV_per_atom": 0, "magnetic_order": "none"}, "notes_on_the_results": {"notes": ["Part of Zr 4d lies far down, among the s bands, which pull its lower mark down to −10.4 eV, and can pull its centre too, which comes out at −3.47 eV, so neither is given as a value.", "The highest energy at which Ba 5p holds most of the states is −12.26 eV, with no empty range between that and the next filled states.", "The remaining notes are on the crystal's structure and ground state.", "At its size, the gap in r²SCAN+rVV10 is typically 20 to 40% too narrow, by our tests, and can be under half the real one."]}, "run_times": {"this_property": ["Our DFT code, r²SCAN+rVV10 single point with density of states, 2 runs (7 atoms, 6×6×6 k-mesh, 12×12×12 k-mesh for the density of states): 13 to 16 s each on 16 vCPUs (AMD EPYC).", "Of these, the runs added for the analysis of the shells (methods run: r²SCAN+rVV10) used 4.3 vCPU-minutes.", "Of these, the runs added for the analysis of the band edges (methods run: r²SCAN+rVV10) used 3.5 vCPU-minutes.", "A calculation may also rest on runs that weren't added for it."]}}